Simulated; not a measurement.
{"formula": "RbCuPdF5", "space_group": "Pnma", "property": "orbital make-up of the electronic states", "method": {"name": "r²SCAN+U (U = 3 eV on Cu), with Löwdin's projections of the states", "program": "our DFT code", "known_error": "In our tests on eleven compounds of Cr to Ni, VASP's U, which acts on other orbitals than our DFT code's, gave the d states 1 to 9 points more of the valence edge, in one made the lowest empty state another band's, and moved the d states' centre up by up to 0.4 eV and the anion's p down by up to 0.6 in the five where those were compared, while another choice of orbitals often changes a share by 10 to 60% of itself."}, "notes": ["Our DFT code projects the states on free atoms' orbitals, made orthogonal by Löwdin's method, and our own script averages over energy, so counts and shares are approximate.", "A shell's centre is the mean energy of the middle 80% of its filled states, over all its element's atoms, and its marks are the means around their 10% and 90% points. Its count includes its share of the bonds, so a formally empty shell has one too.", "What a shell has below the lowest energy that is counted, as in the 2s bands of N, O and F, is left out, so its count can be short.", "Energies are from the valence-band top, and states are counted down to −12 eV, or −17 for Rb 4p. A shell may have gaps between its marks, so its centre is a mean and needn't be a level. Weight in a distant band can pull a mark far out, and the centre too.", "The U lowers the filled states of the shell that it acts on and raises the empty ones, so these figures depend on its size.", "The shares of the highest filled and the lowest empty state are means over any states that are degenerate with them. Those within 0.3 eV can differ, since a flatter band nearby can outweigh that state.", "The rest of the states lies in shells that aren't named, such as most elements' outer s, or in no orbital, as between the atoms. Most metals' empty p shells aren't projected on, so their neighbours' counts and shares take in part of that weight.", "These states are calculated without spin–orbit coupling, which would split Rb 4p.", "The remaining notes are on the crystal's structure and ground state.", "In our tests on five chlorides and bromides, the gap in r²SCAN with a U was up to 1.5 eV too narrow. We have tested no fluoride, whose gap may be several eV too narrow.", "r²SCAN+U can choose the wrong magnetic order, or give one to a crystal that really has none.", "Where Cu is beyond divalent, the gap and the moments can be false: r²SCAN with a U gave both to LaCuO₃, whose films are paramagnetic metals (Wang et al., arXiv:2504.07369, 2025)."], "caution": "The crystal's structure or ground state is in some doubt; see the notes after the results.", "values": {"filled_shells": {"Rb 4p": {"electrons_per_atom": 6.0, "centre_eV": -9.57, "lower_mark_eV": -9.8, "upper_mark_eV": -9.2}, "Cu 3d": {"electrons_per_atom": 9.1, "centre_eV": -4.39, "lower_mark_eV": -6.8, "upper_mark_eV": -2.5}, "Pd 4d": {"electrons_per_atom": 8.4, "centre_eV": -1.81, "lower_mark_eV": -5.9, "upper_mark_eV": -0.6}, "F 2p": {"electrons_per_atom": 5.7, "centre_eV": -4.7, "lower_mark_eV": -6.7, "upper_mark_eV": -2.6}}, "shares_within_0.3_eV_of_the_valence_band_top_percent": {"Pd 4d": 82, "F 2p": 10, "Cu 3d": 1, "the rest": 7}, "shares_within_0.3_eV_of_the_conduction_band_bottom_percent": {"Cu 3d": 63, "F 2p": 19, "Pd 4d": 15, "the rest": 4}, "shares_of_the_highest_filled_state_percent": {"Pd 4d": 79, "F 2p": 12, "Cu 3d": 2, "the rest": 7}, "shares_of_the_lowest_empty_state_percent": {"Cu 3d": 53, "Pd 4d": 23, "F 2p": 18, "the rest": 6}}, "structure": {"cell": {"a": 6.243, "b": 7.174, "c": 10.775}, "sites": [["Rb", "4c", 0.027, 0.25, 0.3511], ["Cu", "4a", 0, 0, 0], ["Pd", "4c", 0.1962, 0.25, 0.7], ["F", "4c", 0.0324, 0.25, 0.0641], ["F", "8d", 0.1693, 0.05, 0.8231], ["F", "8d", 0.2195, 0.057, 0.5678]], "relaxed_in": "r²SCAN+U (U = 3 eV on Cu)", "starting_structure": "a calculated one from the Materials Project"}, "ground_state": {"method": "r²SCAN+U", "program": "our DFT code", "energy_above_hull_meV_per_atom": 12, "magnetic_order": "antiferromagnetic"}, "notes_on_the_results": {"notes": ["The highest energy at which Rb 4p holds most of the states is −9.37 eV, and the next band begins 1.50 eV above that.", "The remaining notes are on the crystal's structure and ground state.", "The electrons with a U may settle in several states, and this is the lowest that a search found in this cell."]}, "run_times": {"this_property": ["Our DFT code, r²SCAN+U single point with density of states (32 atoms, 48 k-points, 432-point k-mesh for the density of states, spin-polarised): 11 min on 16 vCPUs (AMD EPYC)."]}}